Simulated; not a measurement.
{"formula": "MgTiRh", "space_group": "P4/nmm", "property": "phonon-limited electrical resistivity", "method": {"name": "Harmonic phonons and their coupling to the electrons by linear response in r²SCAN, without spin–orbit coupling, and then the Boltzmann equation, whose result our own script scales to the converged plasma energy", "program": "dft", "known_error": "In our tests it gave 0.35 to 1.6 times the measured resistivities of 37 compounds, and typically 0.85 times."}, "notes": ["The mesh of phonons stands for a supercell 12 Å wide. The electrons' smearing of 0.4 eV, with which the phonons were calculated, can hide a weak charge-density wave. For the sums over the Fermi surface, the phonons and their coupling were interpolated onto a much denser mesh.", "The resistivity that is given without an axis is the inverse of the conductivity's mean over directions, the mean free path is a mean too, and the plasma energy a root mean square.", "In our tests on 20 superconductors, λ in r²SCAN was typically 1.5 times the value inferred from experiment."], "caution": "Some of these results are doubtful; see the notes after them.", "values": {"resistivity_300K_microohm_cm": 26, "resistivity_by_axis_300K_microohm_cm": {"a": 21, "c": 52}, "resistivity_rise_300K_percent_per_K": 0.39, "resistivity_77K_microohm_cm": 2.9, "resistivity_of_8nm_wire_along_best_of_three_axes_300K_microohm_cm": 35, "current_weighted_mean_free_path_300K_nm": 8.2, "drude_lifetime_300K_fs": 17, "electronic_thermal_conductivity_by_wiedemann_franz_300K_W_per_m_K": 28, "plasma_energy_eV": 3.3, "plasma_energy_by_axis_eV": {"a": 3.7, "c": 2.3}, "root_mean_square_fermi_speed_1e6_m_per_s": 0.36, "states_of_both_spins_at_fermi_level_per_eV_per_atom": 0.51, "electron_phonon_coupling_lambda": 0.29, "transport_electron_phonon_coupling": 0.26, "phonon_energy_below_which_half_of_the_transport_coupling_lies_meV": 27, "phonon_energy_below_which_half_of_the_resistivity_at_77K_lies_meV": 17}, "structure": {"origin_choice": 2, "cell": {"a": 3.098, "c": 10.151}, "sites": [["Mg", "2c", 0.25, 0.25, 0.1096], ["Ti", "2c", 0.25, 0.25, 0.4112], ["Rh", "2c", 0.25, 0.25, 0.7247]], "relaxed_in": "r²SCAN", "starting_structure": "a calculated one from the Open Quantum Materials Database"}, "ground_state": {"method": "r²SCAN", "program": "dft", "energy_above_hull_meV_per_atom": 0, "magnetic_order": "none"}, "notes_on_the_results": {"notes": ["In μΩ cm, the resistivity is 1207 times the transport coupling, λ_tr, over the square of the plasma energy in eV, times 0.92 for how fully 300 K excites the phonons, and times 0.97 for the rest: the current favours the states that scatter least, and the bands change within kT of the Fermi level. The rise with temperature and the value at 77 K are by Ziman's formula, which at 77 K lay 10 to 80% above the full Boltzmann equation in our tests.", "The wire is a square one along a, the best of three directions at right angles, whose walls scatter every electron diffusely. Wires in other directions may differ: in our two tests on cubic metals, they gave up to 7% more in NiAl, and about twice as much in ReO₃.", "The mean free path isn't scaled to the converged plasma energy, and its convergence with the mesh for the Fermi surface wasn't checked. With an eighth of the points on the mesh for the Fermi surface, the resistivity comes out within 1%, and the wire's differs by under 1%. The full mesh's density of states is within 3% of the converged one. The phonons' own mesh wasn't refined. At q = (0, 0, 0.5), q = (0.5, 0, 0.5) and q = (0.5, 0.5, 0.5) in the reciprocal axes of the cell that is given, where a distortion would double the primitive cell, the phonons are merely interpolated, so an instability there could be missed."]}, "run_times": {"this_property": ["r²SCAN single point, 2 runs (6 atoms): 6 s (128 k-points) and 14 s (864 k-points) on 4 vCPUs (Intel Xeon).", "r²SCAN relaxation (6 atoms, 392 k-points, 3 steps): 12 s on 4 vCPUs (Intel Xeon).", "r²SCAN DFPT electron–phonon coupling with its ground state, Boltzmann resistivity and Eliashberg equations (6 atoms, 432 k-points, 16-point q-mesh, 8,192-point fine k- and q-mesh): 25 min on 60 vCPUs (Intel Xeon).", "Together these used 25 vCPU-hours."]}}